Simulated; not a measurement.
{"formula": "CaEu4F10", "space_group": "Immm", "property": "refractive index and optical absorption", "method": {"name": "r²SCAN by independent particles, moved to HSE06's gap, without excitons, local fields, phonons or spin–orbit coupling", "program": "dft", "known_error": "We have no test on magnets, and in our tests on 54 other crystals with direct gaps over 1.2 eV, it missed the refractive index measured below the gap by 3% on average."}, "notes": ["The onsets share the error of HSE06's gap. In our tests on three rock-salt chalcogenides of divalent europium, HSE06's gap was 1 to 1.5 eV narrower than the measured one, and we have no test on its other compounds.", "The remaining notes are on the crystal's structure and ground state.", "r²SCAN can make the volume of a compound of divalent Eu 5% too small.", "r²SCAN puts europium's filled 4f states too high, so the real gap may be much wider than r²SCAN's.", "r²SCAN can choose the wrong magnetic order, or give one to a crystal that really has none."], "caution": "Some of these results are doubtful; see the notes after them.", "structure": {"cell": {"a": 4.057, "b": 5.744, "c": 20.247}, "sites": [["Ca", "2a", 0, 0, 0], ["Eu", "4i", 0, 0, 0.1982], ["Eu", "4i", 0, 0, 0.403], ["F", "4h", 0, 0.2665, 0.5], ["F", "8l", 0, 0.2432, 0.0947], ["F", "8l", 0, 0.2476, 0.3009]], "relaxed_in": "r²SCAN", "starting_structure": "a calculated one, made by putting other elements into a structure from the Materials Project or the Crystallography Open Database and relaxing it with the learned potential PET-OMat"}, "values": {"refractive_index_at_long_wavelengths": 1.61, "electronic_permittivity": 2.61, "refractive_index_at_589_nm": 1.66, "refractive_index_at_589_nm_by_polarisation": {"along a": 1.66, "along b": 1.65, "along c": 1.66}, "birefringence_at_long_wavelengths": 0.007, "birefringence_at_589_nm": 0.01, "abbe_number": null, "onset_of_direct_absorption_at_1_per_μm_eV": 3.44, "onset_above_band_gap_eV": 0.92, "onset_of_direct_absorption_at_10_per_μm_eV": 3.63, "direct_absorption_at_589_nm_per_μm": 0, "efficiency_of_an_ideal_solar_cell_0.5_μm_thick_by_direct_absorption_percent": 3.2}, "ground_state": {"method": "r²SCAN", "program": "dft", "energy_above_hull_meV_per_atom": 9, "magnetic_order": "ferromagnetic", "kind_of_order_is_decided_in_this_method": false}, "notes_on_the_results": {"notes": ["Every transition is moved up by 2.35 eV, which makes the least direct gap 2.54 eV, as in HSE06. The band gap in HSE06 is 2.52 eV, and without phonons nothing is absorbed between the two.", "The transition across r²SCAN's least direct gap, at Γ, is forbidden or nearly so: its Kane energy 2|p|²/m is under 0.01 eV. No transition at that point up to 3.0 eV higher has a mean Kane energy of 1 eV.", "Direct absorption that is under 1 per μm, but can still matter in a thick piece, begins at the least direct gap of 2.54 eV.", "The polarisations' onsets lie close together: their spread, from where one reaches 1 per μm to where all do, is 0.06 eV.", "Up to 10 eV, the mean ε₂, smoothed by 0.1 eV, has peaks of 1.8 at 3.8 eV, 0.78 at 5.9 eV, 0.51 at 6.7 eV and 1.1 at 8.2 eV.", "The mean index rises by 0.0448 from 656 to 486 nm, for an Abbe number of 14.7, which doesn't count, since the crystal absorbs at or near those wavelengths.", "Sunlight (AM1.5G) offers 6.0 mA/cm² above the band gap of 2.52 eV, of which a film 500 nm thick on a mirror, with no reflection at its front, absorbs 1.6. With only the radiative loss of a perfect absorber with that gap, a film's efficiency would be 3.2%. That is as uncertain as the absorption near the edge.", "The shift exceeds the gap that it corrects, so the strength of the absorption near the edge is uncertain. Where that absorption is strong, the index is uncertain too, even at long wavelengths. In a magnet one shift for all transitions is crude, and those within an ion's own shell, which colour many such crystals, are missing. r²SCAN misplaces the f levels of Eu, so the transitions from or to them are unreliable.", "The remaining notes are on the crystal's structure and ground state.", "The magnetic order is undecided, since the lowest states are too close to rank with confidence.", "The gap depends on the order: in r²SCAN and on the same k-points, another state, with opposed spins and no net moment, has a gap that is 0.14 eV wider."]}, "run_times": {"this_property": ["HSE06 single point with band energies (15 atoms, 25 k-points, bands at 6 k-points, spin-polarised): 40 s on 16 vCPUs (Intel Xeon).", "r²SCAN single point with independent-particle optics (15 atoms, 160 k-points, 80-point k-mesh for the optics, 190 bands, k·p interpolation between the k-points, spin-polarised): 62 s on 16 vCPUs (Intel Xeon).", "r²SCAN single point with independent-particle optics (15 atoms, 160 k-points, 1 k-point for the optics, 71 empty bands, spin-polarised): 71 s on 16 vCPUs (Intel Xeon).", "Together these used 46 vCPU-minutes."]}}